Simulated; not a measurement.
{"formula": "Y4Ni2InSi4", "space_group": "C2/m", "property": "orbital make-up of the electronic states", "method": {"name": "r²SCAN, with Löwdin's projections of the states", "program": "our DFT code", "known_error": "In our tests on 61 crystals, our DFT code and VASP agreed within 0.05 eV on a centre and 1 point on a share nine times in ten, but another choice of orbitals often changes a share by 10 to 60% of itself, and typically moves a centre by 0.1 eV, or by 0.3 for an early metal's d and 0.7 for a metal's p."}, "notes": ["Our DFT code projects the states on free atoms' orbitals, made orthogonal by Löwdin's method, and our own script averages over energy, so counts and shares are approximate.", "A shell's centre is the mean energy of the middle 80% of its filled states, over all its element's atoms, and its marks are the means around their 10% and 90% points. Its count includes its share of the bonds, so a formally empty shell has one too.", "Energies are from the Fermi level, and states are counted down to −12 eV, or −17 for Y 4d, In 5s, In 5p and Si 3p. A shell may have gaps between its marks, so its centre is a mean and needn't be a level. Weight in a distant band can pull a mark far out, and the centre too.", "Densities of states are of both spins, and are converged to about 5%, except beside narrow peaks and in dips. Those at the Fermi level are averaged over about 0.1 eV, so beside a steep edge they take in its tail.", "The rest of the states lies in shells that aren't named, such as most elements' outer s, or in no orbital, as between the atoms. Most metals' empty p shells aren't projected on, so their neighbours' counts and shares take in part of that weight.", "The d shell of Y is wide enough to take in part of the neighbours' states, so its weight in the filled states and at the Fermi level can be too high.", "These states are calculated without spin–orbit coupling, which would split In 5p."], "structure": {"cell": {"a": 15.284, "b": 4.175, "c": 6.939, "beta": 108.71}, "sites": [["Y", "4i", 0.345, 0, 0.0617], ["Y", "4i", 0.4095, 0, 0.6131], ["Ni", "4i", 0.2137, 0, 0.6473], ["In", "2a", 0, 0, 0], ["Si", "4i", 0.0637, 0, 0.655], ["Si", "4i", 0.2105, 0, 0.2885]], "relaxed_in": "r²SCAN", "starting_structure": "a calculated one, made by putting other elements into a structure from the Materials Project or the Crystallography Open Database and relaxing it with the learned potential PET-OMat"}, "values": {"filled_shells": {"Y 4d": {"electrons_per_atom": 2.2, "centre_eV": -2.49, "lower_mark_eV": -7.1, "upper_mark_eV": -0.4}, "Ni 3d": {"electrons_per_atom": 8.9, "centre_eV": -2.17, "lower_mark_eV": -3.4, "upper_mark_eV": -0.9}, "In 5s": {"electrons_per_atom": 1.1, "centre_eV": -6.07, "lower_mark_eV": -8.6, "upper_mark_eV": -2.8}, "In 5p": {"electrons_per_atom": 2.1, "centre_eV": -2.79, "lower_mark_eV": -7.4, "upper_mark_eV": -0.8}, "Si 3p": {"electrons_per_atom": 3.0, "centre_eV": -2.94, "lower_mark_eV": -5.6, "upper_mark_eV": -0.8}}, "states_at_the_fermi_level_per_eV_per_atom": 0.3, "mean_states_per_eV_per_atom_in_ranges_from_the_fermi_level": {"−1.5 to 0 eV": 0.65, "−0.3 to 0 eV": 0.43, "0 to 0.3 eV": 0.27, "0 to 1.5 eV": 0.42}, "shares_at_the_fermi_level_percent": {"Y 4d": 46, "Ni 3d": 21, "Si 3p": 20, "In 5p": 5, "the rest": 7}, "states_at_the_fermi_level_per_eV_per_atom_of_its_element": {"Y 4d": 0.38, "Ni 3d": 0.36, "In 5s": 0.013, "In 5p": 0.17, "Si 3p": 0.16}}, "ground_state": {"method": "r²SCAN", "program": "our DFT code", "energy_above_hull_meV_per_atom": 5, "magnetic_order": "none"}, "notes_on_the_results": {"notes": ["Within 1.5 eV of the Fermi level the density of states, per eV and atom and averaged over about 0.1 eV, is highest (0.92) at −1.25 eV. Within 1.5 eV of the Fermi level it is lowest (0.24) at +0.30 eV."]}, "run_times": {"this_property": ["Our DFT code, r²SCAN single point with density of states (11 atoms, 486 k-points, 2,560-point k-mesh for the density of states): 72 s on 16 vCPUs (AMD EPYC)."]}}